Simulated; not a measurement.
{"formula": "C20H20Cl2MnN4O2", "space_group": "P-1", "property": "magnetic ordering temperature, exchange couplings and magnons", "method": {"name": "r²SCAN+rVV10 fit to collinear orders' energies, with a classical Monte Carlo", "program": "The DFT code and UppASD 6.0.2", "known_error": "On insulators in our tests, it came within a quarter of the measured ordering temperature for 8 of 17, and was mostly too high."}, "notes": ["The couplings are from the energies of collinear orders, with the relaxed crystal held. 12 runs were made, in cells of up to 98 atoms. The k-meshes have 12 to 18 points.", "The Curie–Weiss temperature is much rougher than an ordering temperature, and can have the wrong sign where couplings compete.", "A coupling's neighbours are the number of such pairs that an atom of its first site has, on average.", "With the same couplings, quantum spins S would have mean-field and Curie–Weiss temperatures (S + 1)/S times as large as these classical ones.", "For Cr, Mn, Fe and Ni, r²SCAN's couplings are about 1.2 to 2.2 times too strong (judging by Alaei et al., arXiv:2504.15764). Classical spins order too low, which partly hides that in the temperature.", "The remaining notes are on the crystal's structure and ground state.", "Without a U, the gap in r²SCAN+rVV10 of a compound with moments on an open d shell can be several times too narrow.", "r²SCAN+rVV10 can choose the wrong magnetic order, or give one to a crystal that really has none."], "caution": "Some of these results are doubtful; see the notes after them.", "structure": {"cell": {"a": 6.654, "b": 8.466, "c": 8.891, "alpha": 83.54, "beta": 75.66, "gamma": 79.24}, "sites": [["N", "2i", 0.0855, 0.8323, 0.8106], ["N", "2i", 0.2703, 0.5634, 0.3043], ["H", "2i", 0.0706, 0.6352, 0.9675], ["H", "2i", 0.1102, 1.0141, 0.6363], ["H", "2i", 0.1787, 0.4346, 0.7708], ["H", "2i", 0.2098, 0.8316, 0.421], ["H", "2i", 0.2191, 0.752, 0.2051], ["H", "2i", 0.2961, 0.2853, 0.6046], ["H", "2i", 0.3548, 0.8793, 0.1146], ["H", "2i", 0.3344, 0.5195, 0.0738], ["H", "2i", 0.3994, 0.1029, 0.3897], ["H", "2i", 0.421, 0.2212, 0.1167], ["Mn", "1a", 0, 0, 0], ["C", "2i", 0.1057, 0.6734, 0.8445], ["C", "2i", 0.1236, 0.8845, 0.66], ["C", "2i", 0.1636, 0.5616, 0.7328], ["C", "2i", 0.179, 0.7821, 0.5405], ["C", "2i", 0.1996, 0.6153, 0.5755], ["C", "2i", 0.2591, 0.5011, 0.4518], ["C", "2i", 0.3033, 0.335, 0.486], ["C", "2i", 0.3282, 0.4631, 0.1904], ["C", "2i", 0.3622, 0.2323, 0.3659], ["C", "2i", 0.3768, 0.2967, 0.2141], ["O", "2i", 0.2159, 0.8495, 0.1314], ["Cl", "2i", 0.3093, 0.1348, 0.8639]], "relaxed_in": "r²SCAN+rVV10", "starting_structure": "a measured one from the Crystallography Open Database"}, "values": {"neel_temperature_K": 0.88, "mean_field_temperature_K": 4.1, "curie_weiss_temperature_K": -4.1, "model_keeps_the_order": true, "magnon_bandwidth_meV": 0.42, "fastest_magnon_speed_km_per_s": 0.41, "mean_spins_with_what_they_induce_μB": {"Mn": 5.0}, "chief_couplings": [{"pair": "Mn–Mn", "distance_Å": 6.65, "neighbours": 2, "spins": "opposed", "J_meV": -0.5}, {"pair": "Mn–Mn", "distance_Å": 8.47, "neighbours": 2, "spins": "opposed", "J_meV": -0.03}]}, "ground_state": {"method": "r²SCAN+rVV10", "program": "dft", "energy_above_hull_meV_per_atom": 184, "magnetic_order": "antiferromagnetic"}, "notes_on_the_results": {"notes": ["They are fitted to E = −Σ J e·e over pairs of unit vectors, so a positive J favours parallel spins. There are 3 couplings, out to 8.9 Å, which take in those of longer bonds. Of the couplings, 1 is too small to tell from none, and taken as none. The fit misses the energies by 0.02 meV per spin, where those energies span 1.1 meV per spin.", "All of one atom's couplings add up to: Mn +1.06 meV. In such a sum each counts as positive where it favours this order. In the model, parallel spins lie 1.1 meV per spin above this order, with the structure held.", "In the model this order is stable against every small turn, so no spiral, canting or other order lies lower.", "In one direction its order has next to no stiffness, since its layers or chains are hardly coupled or since couplings cancel, and a lone layer or chain of such spins never quite orders. So the Monte Carlo's figure is only an estimate: the temperature at which the order spreads across the finite sample that was simulated, or across one of its layers. Whether and where the real crystal orders would depend on its anisotropy and on quantum fluctuations, which are left out.", "The magnons are from linear spin-wave theory without anisotropy. The long waves' speed in the slowest direction couldn't be settled.", "The remaining notes are on the crystal's structure and ground state.", "Its volume ends 6% smaller than in the measured structure from which it began. The calculation leaves out thermal and zero-point expansion."]}, "run_times": {"this_property": ["r²SCAN+rVV10 single point, 12 runs (98 atoms, spin-polarised): from 16 s to 31 s (both of those: 12 k-points) on 16 vCPUs (AMD EPYC), summing to 4.2 min.", "UppASD, classical Heisenberg Monte Carlo temperature scan with the model's ground state and spin waves (2 spins and 4 couplings per cell, supercells of some thousands of spins): 25 s on 16 vCPUs (AMD EPYC).", "Together these used 74 vCPU-minutes."]}}